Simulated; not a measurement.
{"formula": "Ir3Te4Se2", "space_group": "C2/m", "property": "plasma frequency and Fermi velocity", "method": {"name": "r²SCAN", "program": "The DFT code and BoltzTraP2 26.3.1", "known_error": "In our tests on 28 metals, its plasma frequencies missed the measured ones by 13% in the median and were mostly too high, most of all in the magnets Fe and FeSn, at 1.7 and 2.6 times the measured."}, "notes": ["BoltzTraP2 interpolated the bands from 757 irreducible k-points. The sums over the Fermi surface are at 300 K, without spin–orbit coupling. The plasma frequency is Drude's, unscreened. All electrons are taken to have one mean free path λ, which isn't calculated. Correlations that make electrons heavier are left out."], "caution": "The crystal's structure or ground state is in some doubt; see the notes after the results.", "values": {"plasma_frequency_eV": 2.12, "rms_fermi_velocity_1e5_m_per_s": 3.15, "resistivity_times_mean_free_path_1e-16_ohm_m2": 37.2, "lowest_plasma_frequency_eV": 1.61, "highest_plasma_frequency_eV": 2.45, "resistivity_times_mean_free_path_along_best_axis_1e-16_ohm_m2": 30.7, "resistivity_times_mean_free_path_along_worst_axis_1e-16_ohm_m2": 58.0}, "structure": {"cell": {"a": 19.54, "b": 3.937, "c": 5.328, "beta": 92.77}, "sites": [["Ir", "2a", 0, 0, 0], ["Ir", "4i", 0.3446, 0, 0.5073], ["Te", "4i", 0.1174, 0, 0.7763], ["Te", "4i", 0.217, 0, 0.2539], ["Se", "4i", 0.4583, 0, 0.7344]], "relaxed_in": "r²SCAN", "starting_structure": "a calculated one from the Open Quantum Materials Database"}, "ground_state": {"method": "r²SCAN", "program": "dft", "energy_above_hull_meV_per_atom": 69, "magnetic_order": "none"}, "notes_on_the_results": {"notes": ["The plasma frequency is 2.45 eV at 30° from the normal to the ab plane, 2.22 along b and 1.61 at 15° from [10−1], with a root mean square of 2.12. On their own k-mesh, these sums have 0.39 states per eV and atom at the Fermi level.", "The resistivity times λ is 30.7 × 10⁻¹⁶ Ω m² at 24° from the normal to the ab plane, 32.4 along b and 58.0 at 9° from [10−1], with a harmonic mean of 37.2.", "The remaining notes are on the crystal's structure and ground state.", "The crystal lies 69 meV per atom above another structure of this formula, one from OQMD in space group C2/m too but with its atoms arranged differently."]}, "run_times": {"this_property": ["r²SCAN single point with band energies, 5 runs (9 atoms, 240 k-points): from 20 s (bands at 112 k-points) to 43 s (bands at 757 k-points) on 16 vCPUs (Intel Xeon), summing to 2.4 min.", "BoltzTraP2, band interpolation and Boltzmann transport, 3 runs (9 atoms, 3 bands): from 3 s (112 irreducible k-points) to 4 s (757 irreducible k-points) on 4 vCPUs (AMD EPYC), summing to 10 s.", "Together these used 39 vCPU-minutes."]}}